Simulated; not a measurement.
{"formula": "LaCrF7", "space_group": "P2_1/c", "property": "relaxed structure and formation energy", "method": {"name": "r²SCAN+U (U = 1 eV on Cr)", "program": "dft", "known_error": "On oxides and halides with a U in our tests, it missed measured formation enthalpies by 0.03 eV per atom and volumes by 1% on average. Its competing phases and elements may have used any of our builds. Put on one zero, their energies agreed within 0.13 meV per atom in nine of ten, but about one magnetic run in fifty ended in another state."}, "notes": ["A learned potential took the relaxation's first steps, and DFT finished it. No distortion of lower symmetry was looked for, except any that an order of spins or orbitals brings, so the crystal may be unstable against one.", "The hull is built from a list of measured and predicted phases of these elements, in the same method. Most of those were relaxed by a learned potential and then loosely by DFT, which in a few left the potential's cell as it was.", "The energies of the metals with a U, and of O₂, F₂ and Cl₂, each have a shift that is fitted to measured formation enthalpies.", "In our tests on fluorides of Cr and Co, the method favoured the metal's higher valence by about 0.2 eV per metal atom, which bears on the energy above the hull.", "A label such as F1 counts that element's sites, in the structure's order.", "The formation energy is relative to double hcp La, Cr's fitted energy and F₂'s fitted energy.", "Our list of phases has no other structure of this formula, so none was compared.", "In our tests on five chlorides and bromides, the gap in r²SCAN with a U was up to 1.5 eV too narrow. We have tested no fluoride, whose gap may be several eV too narrow.", "r²SCAN+U can choose the wrong magnetic order, or give one to a crystal that really has none."], "caution": "Some of these results are doubtful; see the notes after them.", "structure": {"cell": {"a": 9.136, "b": 5.559, "c": 12.091, "beta": 118.16}, "sites": [["La", "4e", 0.1922, 0.2323, 0.2636], ["Cr", "4e", 0.2761, 0.7445, 0.0423], ["F", "4e", 0.034, 0.6165, 0.7227], ["F", "4e", 0.0527, 0.7363, 0.9545], ["F", "4e", 0.2638, 0.5627, 0.1627], ["F", "4e", 0.2683, 0.0208, 0.1263], ["F", "4e", 0.2882, 0.574, 0.4234], ["F", "4e", 0.2879, 0.0345, 0.4608], ["F", "4e", 0.4998, 0.7438, 0.1338]], "relaxed_in": "r²SCAN+U (U = 1 eV on Cr)", "before_relaxation": {"source": "a guess, made by putting other elements into another crystal's structure, and relaxing or resizing it with learned potentials", "space_group": "P2_1/c", "cell": {"a": 9.129, "b": 5.599, "c": 12.179, "beta": 118.03}, "sites": [["La", "4e", 0.1955, 0.2348, 0.2653], ["Cr", "4e", 0.2725, 0.7445, 0.041], ["F", "4e", 0.0339, 0.6096, 0.7271], ["F", "4e", 0.0494, 0.7386, 0.9542], ["F", "4e", 0.2585, 0.5505, 0.157], ["F", "4e", 0.2643, 0.0117, 0.1286], ["F", "4e", 0.2861, 0.5637, 0.4257], ["F", "4e", 0.2887, 0.0264, 0.4579], ["F", "4e", 0.4971, 0.7448, 0.1329]]}}, "values": {"formation_energy_eV_per_atom": -3.474, "energy_above_hull_meV_per_atom": 0, "band_gap_eV": 1.17, "gap_is_direct": true, "least_direct_gap_eV": 1.17, "density_g_per_cm3": 3.97, "volume_Å3_per_atom": 15.04, "magnetic_order": "ferromagnetic", "kind_of_order_is_decided_in_this_method": false, "net_moment_μB_per_formula_unit": 2.0, "dimensions_of_bonding": 3, "is_polar": false, "nearest_neighbours_Å": {"Cr–F": 1.8, "La–F": 2.31}, "neighbours": {"La": "8 F at 2.31 to 2.55 Å", "Cr": "6 F at 1.80 to 1.87 Å [CrF₆ octahedron]", "F1": "2 La at 2.31 and 2.33 Å (141° apart)", "F2, F3, F4, F5, F6 and F7": "1 Cr at 1.80 to 1.87 Å and 1 La at 2.39 to 2.55 Å"}, "lowest_mixture_of_other_formulas": [{"formula": "CrF4", "space_group": "C2/c", "share_of_atoms": 0.556, "formation_energy_eV_per_atom": -2.607, "structure_is_from": "the Materials Project"}, {"formula": "LaF3", "space_group": "P-3c1", "share_of_atoms": 0.444, "formation_energy_eV_per_atom": -4.524, "structure_is_from": "the Materials Project"}], "energy_above_that_mixture_meV_per_atom": -15}, "notes_on_the_results": {"notes": ["The lowest orders that were compared lie within 1 meV per magnetic atom of each other, so in this method the crystal would order only below about 10 K, if at all, unless other pairs of spins couple more strongly.", "Through its 8 F, La shares corners with 2 La and 6 Cr. Through its 6 F, Cr shares corners with 6 La.", "The relaxed crystal is itself among the listed phases, one built by analogy with a form of LaSnF₇.", "The magnetic order is undecided, since the lowest states are too close to rank with confidence.", "The gap depends on the order: in r²SCAN+U and on the same k-points, another state, with opposed spins and no net moment, has a gap that is 0.09 eV wider.", "Occupations of the d shells' natural orbitals, out of 1 for each spin, with U = 1 eV on Cr: Cr, majority 0.96 × 2, 0.36, 0.30, 0.28 and minority 0.29, 0.27, 0.19, 0.14 × 2.", "The electrons with a U may settle in several states, and this is the lowest that a search found in this cell.", "The band gap is direct, at Γ. Both edges of the gap belong to the majority spin."]}, "run_times": {"relaxation_and_ground_state": ["The learned potential PET-OMat, first guess at the structure, which DFT may not use (36 atoms): 16 s on 4 vCPUs (AMD EPYC).", "r²SCAN+U single point, 25 runs (spin-polarised): from 12 s (36 atoms, 12 k-points, light settings) to 2.7 min (36 atoms, 96 k-points) on 16 vCPUs (AMD EPYC), summing to 15 min.", "r²SCAN+U search for the lowest filling of the orbitals, 2 runs (36 atoms, 9 k-points, spin-polarised, light settings): 40 s to 9.3 min each on 4 vCPUs (AMD EPYC).", "r²SCAN+U relaxation (36 atoms, 24 k-points, spin-polarised, 8 steps): 50 s on 16 vCPUs (AMD EPYC).", "r²SCAN+U single point (36 atoms, 12 k-points, light settings): 2.6 min on 4 vCPUs (AMD EPYC).", "r²SCAN+U single point with band energies, 2 runs (36 atoms, 96 k-points, spin-polarised): 55 s (bands at 55 k-points) and 57 s (bands at 30 k-points) on 16 vCPUs (AMD EPYC).", "Together these used 5.7 vCPU-hours."]}}